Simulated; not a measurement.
{"formula": "Na3USb3Se8", "space_group": "R-3m", "property": "magnetic ground state among collinear orders", "method": {"name": "r²SCAN+rVV10", "program": "dft", "known_error": "On compounds of Ce, Yb and the actinides in our tests, it told rightly whether a magnet has a net moment or is an antiferromagnet in 29 of 41, and gave moments to 30 of 43 that have no magnetic order. Its competing phases and elements may have used any of our builds. Put on one zero, their energies agreed within 0.13 meV per atom in nine of ten, but about one magnetic run in fifty ended in another state."}, "notes": ["The moments are spins alone, and a site's is that within a sphere whose radius is about 0.4 of its atom's shortest bond.", "A label such as Se2 counts that element's sites, in the structure's order.", "The values with spin–orbit coupling rest on a further run, with no atom moved and the spins started along c. All the others leave it out. A small change in an actinide's spin doesn't show that the coupling matters little.", "A partly filled 5f shell has several states in r²SCAN, and a calculation can end in one that is up to 0.1 eV per atom above the lowest, with another gap and another ranking of the magnetic orders.", "The moments on uranium are the spins alone, without the orbital moment, which opposes the spin and is usually as large or larger. The real moments on uranium, and their order, may be quite different, or they may vanish.", "r²SCAN puts the filled 5f levels of uranium too high and the empty ones too low, so the real gap may be much wider than r²SCAN's.", "The ground state's band edges weren't searched for again with spin–orbit coupling, so its gap with that may be too wide. The ground state's two gaps alone don't show whether spin–orbit coupling has inverted the bands.", "With spin–orbit coupling a gap in r²SCAN+rVV10 is usually too narrow, unless the bands are inverted, so it needn't be nearer the real one than the gap without."], "caution": "Some of these results are doubtful; see the notes after them.", "structure": {"cell": {"a": 8.25, "c": 20.706}, "sites": [["Na", "9d", 0.5, 0, 0.5], ["U", "3a", 0, 0, 0], ["Sb", "9e", 0.5, 0, 0], ["Se", "6c", 0, 0, 0.2541], ["Se", "18h", 0.1653, 0.8347, 0.0768]], "relaxed_in": "r²SCAN+rVV10", "starting_structure": "a calculated one from the Alexandria database"}, "values": {"magnetic_order": "antiferromagnetic", "kind_of_order_is_decided_in_this_method": false, "net_moment_μB_per_formula_unit": 0.0, "site_moments_μB": {"U": [1.99, -1.99], "Se2": [0.03, -0.03]}, "with_spin_orbit": {"sizes_of_spin_moments_μB": {"U": 1.82}}, "without_it_on_the_same_k_points": {"sizes_of_spin_moments_μB": {"U": 1.99}}, "list_of_orders": [{"order": "the ground state's order (spins opposed in 2/3 of the U–U pairs at 8.26 Å and 2/3 at 8.38 Å)", "energy_meV_per_magnetic_atom": -329}, {"order": "spins opposed in 2/3 of the U–U pairs at 8.26 Å and 1/3 at 8.38 Å", "energy_meV_per_magnetic_atom": -328}, {"order": "spins opposed in none of the U–U pairs at 8.26 Å and all at 8.38 Å", "energy_meV_per_magnetic_atom": -301}, {"order": "parallel spins", "energy_meV_per_magnetic_atom": 0}]}, "ground_state": {"method": "r²SCAN+rVV10", "program": "dft", "energy_above_hull_meV_per_atom": 33}, "notes_on_the_results": {"notes": ["By their coarse meshes of k-points, the list's energies can be several meV off.", "The magnetic order is undecided, since the states that were compared may fill their orbitals differently. The values are for the one that ends lowest. Spins are opposed in 2/3 of the U–U pairs at 8.25 Å and in 2/3 at 8.39 Å. The spins form alternating (012) layers, 5.9 Å apart. With its spins parallel, the net moment is 2.00 μB per formula unit, which counts the spin outside the spheres too.", "This is the lowest state, but for one that is told of below, found from five collinear starts. The list's distances and energies, per U, are from rougher runs with fewer k-points, on the structure relaxed from parallel spins. With the two compared states relaxed and with the full k-points, this state lies 33 meV per U below parallel spins. The list leaves out the state without moments, which lies at +971.", "Started afresh as the opposed orders were, parallel spins lie at −322 meV per U too, with another filling of the orbitals. So the differences from parallel spins in the list aren't couplings of the spins, and the order is in doubt.", "An earlier run with moments ended about 18 meV per atom below the ground state that is given, in a state of the electrons that the final runs didn't find again. So the crystal's energy is probably too high by about that, and the differences between its magnetic orders are in doubt.", "In its magnetic order, a distortion strains the crystal by up to 0.3%, which is averaged out in the structure that is given."]}}